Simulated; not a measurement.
{"material": "P6₃/mmc Ti(0001) on P6/mmm MgB₂(10-11)", "family": "joints between two conductors", "design": {"substrate": "MgB2", "film": "Ti", "fit": 1}, "method": "One abrupt interface between two stoichiometric slabs in vacuum, at 0 K, with the film strained to the substrate. Indices are on the axes of each space group's standard setting. Each crystal was relaxed beforehand in r²SCAN+rVV10 in VASP. The learned potential PET-MAD ranked its faces and endings, and with D3 chose the arrangement, and but for magnetic metals and some other magnets set the film's thinning and inner displacements and each slab's far face, which DFT holds as they are. r²SCAN+rVV10 in our DFT code (PAW, 480 eV, dipole correction) relaxed up to 6 Å on each side of the interface, and the same atoms of each slab alone, for up to three pairs of endings. The values are those of the pair with the highest work of separation less the cost of its two cuts, which is the potential's less what the bare slabs gain in DFT.", "check_against_measurements": {"summary": "The works were compared with published values for 30 pairs. The 6 pairs of solid elements, whose values rest on estimated surface energies, were 0.27 J/m² off (root mean square), but the 24 of a metal on a carbide, nitride or boride, mostly measured as liquid drops and then raised by 28% (the median by which the solid metals' calculated surface energies exceed their liquids' measured surface tensions), were 1.3 J/m² too high on average, and their differences hardly beat predicting none (1.15 against 1.26 J/m²). The work functions of 41 faces, nearly all of elements, were 0.31 eV off, and 0.11 eV too low on average. Works between other compounds, and the distance, are unchecked. About a fifth of the library was added after this comparison: most of its magnets, ordered alloys and semimetals, every crystal of over 24 atoms, and those with Pr, Nd or a noble gas.", "properties": {"work of separation": {"bar": "missed, with an error in a change of 1.18 J/m², against a bar of 0.45 and 1.44 for predicting no change", "least_change_taken_as_resolved": "1.45 J/m²"}, "contact potential": {"bar": "missed, with an error in a change of 0.41 eV, against a bar of 0.30 and 0.82 for predicting no change", "least_change_taken_as_resolved": "0.45 eV"}}}, "warnings": ["Nothing tests how far the two crystals would react in time, or whether this interface could be grown. Other faces, endings or oxygen contents can give very different values."], "substrate": {"formula": "MgB2", "space_group": "P6/mmm", "lattice_lengths_A": [3.068, 3.068, 3.491], "face": "(10-11)", "cells_in_the_ending": 1, "outer_planes_before_relaxing": "B, Mg at 0.4 Å, B at 0.7 Å, B at 2.1 Å", "on_the_relaxed_bare_face": "each element's outermost atom lies at a depth of 0.0 Å for B and 0.2 Å for Mg", "bare_work_function_eV": 3.58}, "film": {"formula": "Ti", "space_group": "P6_3/mmc", "lattice_lengths_A": [2.93, 2.93, 4.638], "face": "(0001)", "cells_in_the_ending": 1, "outer_planes_before_relaxing": "Ti, Ti at 2.3 Å", "note": "The lattice lengths are the unstrained crystal's, and the bare levels the strained film's.", "bare_work_function_eV": 4.67}, "fit": "9 cells of Ti(0001) on 5 of MgB₂(10-11), with [2-1-10] along [10-1-2], in 67.3 Å² and 135 atoms; the film is strained by +0.7% and −0.2% in the plane and −0.1% along its normal", "values": {"work_of_separation_J_per_m2": 3.91, "shortest_distance_across_A": 2.17, "contact_potential_eV": 1.09}, "standard_errors": {}, "definitions": {"work_of_separation_J_per_m2": "The energy to part the interface into two relaxed slabs, with the film still strained.", "shortest_distance_across_A": "The shortest distance between an atom of the substrate and one of the film.", "contact_potential_eV": "The film's work function less the substrate's, on the bare faces that join."}, "search": ["the learned potential PET-MAD, with D3's dispersion, relaxed 32 placings, and has a work of separation of 4.39 J/m² for this one", "MgB₂ ends, before relaxing and in one cell of its face, in B, Mg at 0.4 Å, B at 0.7 Å, B at 2.1 Å", "Ti ends, before relaxing and in one cell of its face, in Ti, Ti at 2.3 Å"], "other_endings": [], "bonding": "shortest distance across 2.17 Å (Ti–B, the film's atom first); contacts within 1.17 times their covalent radii and 0.7 Å of both atoms' shortest: Ti–B 25.3 per nm² at 2.17–2.83 Å, Ti–Mg 10.4 per nm² at 2.68–2.95 Å", "structure": {"cell_A": [[0.0, 8.774, 0.0], [-7.669, -4.387, 0.0], [0.0, 0.0, 35.84]], "symbols": "B Mg B B Mg B B Mg B B Mg B B Mg B B Mg B B Mg B B Mg B B Mg B B Mg B B Mg B B Mg B B Mg B B Mg B B Mg B B Mg B B Mg B B Mg B B Mg B B Mg B B Mg B B Mg B B Mg B B Mg B B Mg B B Mg B B Mg B B Mg B B Mg B B Mg B Ti Ti Ti Ti Ti Ti Ti Ti Ti Ti Ti Ti Ti Ti Ti Ti Ti Ti Ti Ti Ti Ti Ti Ti Ti Ti Ti Ti Ti Ti Ti Ti Ti Ti Ti Ti Ti Ti Ti Ti Ti Ti Ti Ti Ti", "substrate_atoms": 90, "positions_from_the_learned_potential_A": [[-6.13, 2.81, 6.93], [-4.61, 0.82, 7.06], [-4.6, 3.26, 7.27], [-4.6, 4.34, 8.84], [-6.14, 2.36, 9.28], [-4.6, 0.42, 9.53], [-4.6, 1.48, 10.96], [-4.6, 3.95, 11.32], [-6.14, 2.02, 11.65], [-6.14, 3.1, 13.06], [-4.59, 1.18, 13.41], [-4.59, 3.63, 13.74], [-6.13, 0.34, 15.13], [-6.13, 2.73, 15.46], [-4.61, 0.87, 15.91], [-4.62, 1.86, 17.58], [-6.28, -0.13, 17.38], [-6.28, 2.16, 18.03], [-3.07, 2.81, 6.93], [-1.54, 0.82, 7.06], [-1.53, 3.26, 7.27], [-1.53, 4.34, 8.84], [-3.07, 2.36, 9.28], [-1.53, 0.42, 9.53], [-1.53, 1.48, 10.96], [-1.54, 3.95, 11.32], [-3.07, 2.02, 11.65], [-3.07, 3.1, 13.06], [-1.54, 1.18, 13.41], [-1.55, 3.63, 13.74], [-3.07, 0.37, 15.19], [-3.07, 2.77, 15.54], [-1.52, 0.87, 15.91], [-1.51, 1.87, 17.56], [-3.07, 0.05, 17.48], [-3.05, 2.68, 18.13], [-4.6, -1.58, 6.93], [-3.07, 5.21, 7.06], [-3.07, -1.13, 7.27], [-3.07, -0.05, 8.84], [-4.6, -2.03, 9.28], [-3.07, 4.81, 9.53], [-3.07, 5.87, 10.96], [-3.07, -0.43, 11.32], [-4.6, -2.36, 11.65], [-4.6, -1.29, 13.06], [-3.07, 5.57, 13.38], [-3.07, -0.72, 13.76], [-4.59, 4.72, 15.1], [-4.59, -1.6, 15.47], [-3.07, 5.3, 15.81], [-3.07, 6.37, 17.3], [-4.57, 4.45, 17.42], [-4.61, -1.95, 17.96], [-7.67, -1.58, 6.93], [-6.14, 5.21, 7.06], [-6.13, -1.13, 7.27], [-6.13, -0.05, 8.84], [-0.0, 2.36, 9.28], [-6.14, 4.81, 9.53], [-6.13, -2.91, 10.96], [-6.14, -0.43, 11.32], [-7.67, -2.36, 11.65], [-0.0, 3.1, 13.06], [-6.14, -3.22, 13.38], [-6.13, -0.75, 13.75], [-0.0, 0.34, 15.13], [-0.01, 2.73, 15.46], [-6.1, 5.23, 15.78], [-6.08, -2.55, 17.23], [-7.53, 4.25, 17.39], [-7.53, -2.25, 18.05], [-1.53, 7.19, 6.93], [-0.0, 5.21, 7.06], [-7.67, 3.26, 7.27], [-7.67, 4.34, 8.84], [-1.54, 6.75, 9.28], [-0.0, 4.81, 9.53], [-7.67, 1.48, 10.96], [-0.0, 8.34, 11.32], [-1.53, 6.41, 11.65], [-1.53, 7.48, 13.06], [-0.0, 5.56, 13.38], [-0.01, 8.03, 13.75], [-1.55, 4.72, 15.1], [-1.54, 7.17, 15.46], [-0.03, 5.23, 15.78], [-0.06, 6.23, 17.22], [-1.57, 4.46, 17.43], [-1.53, 6.82, 17.96], [-5.66, 0.1, 28.91], [-6.52, 1.56, 26.74], [-5.64, 0.1, 24.39], [-6.44, 1.59, 22.07], [-5.44, 0.09, 19.9], [-5.66, 3.02, 28.91], [-6.52, 4.49, 26.74], [-5.64, 3.03, 24.39], [-6.52, 4.44, 22.0], [-5.33, 3.01, 19.75], [-5.66, -2.83, 28.91], [-6.52, -1.36, 26.74], [-5.64, -2.82, 24.39], [-6.58, -1.34, 22.02], [-5.91, -2.75, 19.6], [-3.1, 1.56, 28.91], [-3.96, 3.03, 26.74], [-3.08, 1.56, 24.39], [-3.89, 3.02, 22.13], [-3.1, 1.39, 19.95], [-3.1, 4.48, 28.91], [-3.96, 5.95, 26.74], [-3.08, 4.49, 24.39], [-4.09, 5.95, 22.04], [-3.11, 4.56, 19.88], [-3.1, -1.37, 28.91], [-3.96, 0.1, 26.74], [-3.08, -1.36, 24.39], [-3.9, 0.02, 22.13], [-3.07, -1.58, 19.64], [-0.54, 3.02, 28.91], [-1.4, 4.49, 26.74], [-0.52, 3.03, 24.39], [-1.38, 4.58, 22.06], [-0.84, 3.02, 19.75], [-0.54, 5.95, 28.91], [-1.4, 7.41, 26.74], [-0.52, 5.95, 24.39], [-1.46, 7.37, 22.06], [-0.22, 6.07, 19.61], [-0.54, 0.1, 28.91], [-1.4, 1.56, 26.74], [-0.52, 0.1, 24.39], [-1.35, 1.61, 22.15], [-0.76, 0.14, 19.91]], "relaxed_positions_A": [[-6.13, 2.81, 6.93], [-4.61, 0.82, 7.06], [-4.6, 3.26, 7.27], [-4.6, 4.34, 8.84], [-6.14, 2.36, 9.28], [-4.6, 0.42, 9.53], [-4.6, 1.48, 10.96], [-4.6, 3.95, 11.32], [-6.14, 2.02, 11.65], [-6.14, 3.1, 13.06], [-4.59, 1.18, 13.42], [-4.59, 3.62, 13.77], [-6.14, 0.32, 15.19], [-6.13, 2.72, 15.51], [-4.61, 0.83, 15.94], [-4.62, 1.89, 17.69], [-6.26, -0.14, 17.48], [-6.27, 2.16, 18.13], [-3.07, 2.81, 6.93], [-1.54, 0.82, 7.06], [-1.53, 3.26, 7.27], [-1.53, 4.34, 8.84], [-3.07, 2.36, 9.28], [-1.53, 0.42, 9.53], [-1.53, 1.48, 10.96], [-1.54, 3.95, 11.32], [-3.07, 2.02, 11.65], [-3.07, 3.1, 13.06], [-1.54, 1.17, 13.42], [-1.55, 3.62, 13.77], [-3.07, 0.35, 15.25], [-3.06, 2.77, 15.56], [-1.51, 0.83, 15.95], [-1.51, 1.89, 17.63], [-3.07, 0.08, 17.56], [-3.04, 2.61, 18.15], [-4.6, -1.58, 6.93], [-3.07, 5.21, 7.06], [-3.07, -1.13, 7.27], [-3.07, -0.05, 8.84], [-4.6, -2.03, 9.28], [-3.07, 4.81, 9.53], [-3.07, 5.87, 10.96], [-3.07, -0.43, 11.32], [-4.6, -2.36, 11.65], [-4.6, -1.29, 13.06], [-3.07, 5.56, 13.41], [-3.07, -0.74, 13.78], [-4.59, 4.7, 15.17], [-4.6, -1.62, 15.5], [-3.07, 5.26, 15.87], [-3.07, 6.36, 17.38], [-4.58, 4.4, 17.52], [-4.6, -1.98, 18.02], [-7.67, -1.58, 6.93], [-6.14, 5.21, 7.06], [-6.13, -1.13, 7.27], [-6.13, -0.05, 8.84], [-0.0, 2.36, 9.28], [-6.14, 4.81, 9.53], [-6.13, -2.91, 10.96], [-6.14, -0.43, 11.32], [-7.67, -2.36, 11.65], [0.0, 3.1, 13.06], [-6.14, -3.22, 13.41], [-6.13, -0.75, 13.77], [0.0, 0.31, 15.2], [-0.01, 2.73, 15.5], [-6.11, 5.2, 15.85], [-6.08, -2.56, 17.3], [-7.54, 4.24, 17.52], [-7.54, -2.23, 18.11], [-1.53, 7.19, 6.93], [-0.0, 5.21, 7.06], [-7.67, 3.26, 7.27], [-7.67, 4.34, 8.84], [-1.54, 6.75, 9.28], [-0.0, 4.81, 9.53], [-7.67, 1.48, 10.96], [-0.0, 8.34, 11.32], [-1.53, 6.41, 11.65], [-1.53, 7.48, 13.06], [-0.0, 5.55, 13.41], [-0.01, 8.02, 13.78], [-1.55, 4.7, 15.17], [-1.54, 7.16, 15.51], [-0.03, 5.2, 15.85], [-0.05, 6.21, 17.31], [-1.57, 4.42, 17.52], [-1.54, 6.79, 18.02], [-5.68, 0.11, 28.99], [-6.54, 1.58, 26.83], [-5.66, 0.12, 24.47], [-6.51, 1.62, 22.19], [-5.51, 0.12, 20.04], [-5.68, 3.04, 28.99], [-6.54, 4.51, 26.83], [-5.66, 3.05, 24.47], [-6.49, 4.47, 22.12], [-5.42, 3.04, 19.93], [-5.68, -2.81, 28.99], [-6.54, -1.34, 26.83], [-5.66, -2.8, 24.47], [-6.6, -1.38, 22.11], [-5.91, -2.75, 19.66], [-3.13, 1.58, 28.99], [-3.99, 3.04, 26.83], [-3.1, 1.58, 24.47], [-3.93, 3.0, 22.23], [-3.12, 1.42, 20.03], [-3.13, 4.5, 28.99], [-3.99, 5.97, 26.83], [-3.1, 4.51, 24.47], [-4.11, 6.0, 22.12], [-3.15, 4.55, 20.01], [-3.13, -1.35, 28.99], [-3.99, 0.12, 26.83], [-3.1, -1.34, 24.47], [-3.89, 0.04, 22.2], [-3.1, -1.56, 19.7], [-0.57, 3.04, 28.99], [-1.43, 4.51, 26.83], [-0.55, 3.05, 24.47], [-1.37, 4.59, 22.13], [-0.82, 3.01, 19.87], [-0.57, 5.96, 28.99], [-1.43, 7.43, 26.83], [-0.55, 5.97, 24.47], [-1.5, 7.35, 22.15], [-0.26, 6.06, 19.69], [-0.57, 0.11, 28.99], [-1.43, 1.58, 26.83], [-0.55, 0.12, 24.47], [-1.4, 1.65, 22.26], [-0.75, 0.15, 20.07]], "largest_force_eV_per_A": 0.054}, "run_times": ["structure search with the learned potential PET-MAD and D3 (135 atoms): 190 s on 16 vCPUs (AMD EPYC).", "r²SCAN+rVV10 relaxation of a slab in our DFT code, 3 runs (45 to 135 atoms): 45 to 150 s each on 16 vCPUs (AMD EPYC, Intel Xeon).", "r²SCAN+rVV10 single point of a slab in our DFT code, 3 runs (45 to 135 atoms): 48 to 213 s each on 16 vCPUs (Intel Xeon)."]}